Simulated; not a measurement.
{"material": "amorphous SiO₂/largely crystalline HfO₂ with an oxide layer of 75% La and 25% Al", "family": "dipole layers between amorphous silica and largely crystalline hafnia", "design": {"dopant": "La", "codopant": "Al", "share": 25}, "added_cations_1e14_per_cm2": {"Al": 1.81, "La": 5.44}, "method": "Learned potentials made this structure. NEP89 quenched the two films, and PET-MAD relaxed them, and then, with every mass set to 25 u, melted the middle of the stack at 5000 K, held it at 3200 K for 4.5 ps, cooled it to 1400 K in 9 ps and then to 100 K, and relaxed it. r²SCAN at 500 eV (PAW, Γ point, dipole correction) then relaxed it for up to 12 steps, towards 0.12 eV/Å. Atoms tagged 0 stayed where the potentials put them, and those tagged 2 moved as one body. The undoped stacks' and crystalline oxides' values were calculated beforehand in the DFT code, with the same PAW files. A threshold shift is the vacuum step of a blank, which is the same stack with a layer of HfO₂, less this stack's.", "check_against_measurements": "This method missed its check: for six elements, differences between mean shifts were 0.32 V off, where 0.25 was allowed and predicting no change gives 0.44. That supports a large change's direction, and not its size. The other quantities are unchecked. Measured with Al alone, in other stacks: +40 mV for each 10¹⁴/cm² (Suarez-Segovia et al., IEEE Electron Device Letters), and +0.12 V for 0.56 nm of its oxide (Zheng et al., IEEE Transactions on Electron Devices, 2022).", "limits": "There is no silicon channel, gate metal or fixed charge, and the layer was put at the interface by hand. The potentials have no explicit long-range electrostatics. PET-MAD's energies favour large dipoles more than r²SCAN's do, so it probably exaggerates differences between layers. The slab's free faces can set its gap. The melt's height is fixed by an assumed volume for each oxide, which the added thickness mostly repeats.", "note": "This is one small glass. Its step scatters from glass to glass by 0.6 to 1.2 V, depending on the layer, so only the mean of many is a prediction. A state's shares are as the DFT code divides it among the atoms, and another division would give other shares.", "zero_of_the_shifts": "The blank only adds HfO₂ to HfO₂, which should shift nothing, yet its vacuum step lies 0.26 ± 0.05 V from that of the stack with no layer, for an unknown cause. So the zero of these shifts is unsure by about that much, and those from the blank were mostly more negative than the measured ones.", "threshold_shift_of_all_cells_V": {"mean": -0.486, "standard_error": 0.073, "cells": 128, "mean_from_the_stack_with_no_layer": -0.221}, "r2SCAN": {"vacuum_step_hafnia_less_silica_eV": -1.164, "slab_gap_eV": 4.079, "highest_filled_state_shares": {"O": 0.93, "Si": 0.0, "Hf": 0.07, "Al": 0.0, "La": 0.0}, "lowest_empty_state_shares": {"O": 0.41, "Si": 0.0, "Hf": 0.51, "Al": 0.01, "La": 0.06}, "threshold_shift_V": 0.188, "largest_force_left_eV_per_angstrom": 0.077, "dopants": {"Al": {"effective_coordination_number": 3.95, "oxygen_bond_angstrom": 1.768, "share_of_its_oxygens_on_Si": 0.38, "share_of_its_oxygens_on_Hf": 0.5}, "La": {"effective_coordination_number": 5.22, "oxygen_bond_angstrom": 2.434, "share_of_its_oxygens_on_Si": 0.44, "share_of_its_oxygens_on_Hf": 0.52}}, "Si_O_Si_bridges": 42, "oxygens_on_one_Si": 12, "O_O_bonds": 0}, "structure_from_the_learned_potentials": {"cell_angstrom": [10.5, 10.5, 29.0], "elements": "O O O O O O Si O Si Si Si O O O O O Si Si Si O O O O O O Si Si Si O O O Si O O O O Si O O O O Si O O O O Si Si O O Si Si O O Si O O O O O Si Si Si Si O O O Si O O O Si O O Hf O O Hf O Hf O O O Hf O Hf O O O O Hf O Hf Hf Hf Hf O O O O O O Hf O O O Hf O Hf O O O O Hf O O Hf Hf O O O Hf O O Hf O Hf O O O Hf Hf O O O Hf Hf O O O O Hf O O Al O La O O La Al O La La O O O O O La O O O La", "tags": "10111001101101000101001001100010000101111001000010001111001111100101010121112212222122111221211121121122211112112222121221122112211122122111222111111111111111111111", "positions_angstrom": [[7.992, 2.718, 9.581], [5.072, 6.774, 6.355], [5.258, 6.279, 9.965], [6.951, 4.657, 14.236], [1.14, 8.533, 11.859], [7.881, 7.636, 6.018], [1.552, 8.604, 6.36], [7.389, 7.486, 10.65], [3.791, 5.694, 9.743], [4.148, 9.952, 6.193], [8.367, 0.171, 11.627], [2.973, 6.853, 10.613], [2.979, 3.093, 6.262], [3.89, 2.403, 12.149], [3.766, 5.393, 8.085], [9.77, 1.144, 8.45], [4.413, 2.364, 6.494], [7.504, 7.67, 12.231], [8.202, 1.289, 8.853], [3.325, 4.321, 10.486], [1.189, 4.68, 7.844], [5.832, 3.13, 6.186], [1.985, 0.608, 11.903], [2.469, 7.542, 7.225], [9.342, 5.638, 5.297], [1.461, 7.067, 11.141], [3.608, 0.856, 11.766], [9.357, 4.074, 5.743], [6.7, 7.83, 8.209], [0.802, 9.751, 7.224], [0.69, 6.822, 9.764], [0.252, 5.694, 8.705], [4.373, 0.968, 5.645], [9.897, 6.681, 7.705], [2.63, 5.498, 5.762], [7.449, 5.344, 9.095], [3.447, 0.871, 8.647], [7.625, 1.147, 12.623], [0.724, 9.872, 9.797], [8.021, 4.396, 11.505], [8.603, 6.681, 12.87], [7.42, 2.819, 6.466], [1.883, 1.278, 8.464], [9.878, 4.239, 13.678], [0.444, 3.66, 5.656], [4.423, 2.023, 8.082], [1.805, 4.212, 6.387], [0.62, 0.262, 8.463], [8.13, 9.19, 12.327], [3.784, 10.035, 7.785], [9.432, 7.019, 6.164], [6.34, 7.835, 6.632], [4.411, 10.436, 12.784], [9.877, 4.645, 9.588], [6.702, 6.722, 9.424], [0.915, 6.123, 12.329], [8.34, 2.939, 5.057], [7.462, 1.465, 7.399], [6.184, 7.777, 13.152], [3.871, 0.591, 10.182], [3.286, 3.898, 12.086], [7.966, 6.213, 16.697], [0.864, 4.937, 13.465], [3.541, 6.37, 6.81], [8.438, 3.956, 7.142], [7.943, 0.177, 10.032], [2.795, 9.296, 5.488], [8.336, 4.264, 9.951], [5.598, 9.187, 6.068], [10.005, 0.3, 11.9], [0.24, 7.899, 5.621], [0.882, 10.079, 11.374], [7.891, 3.071, 21.924], [0.672, 8.229, 16.545], [2.642, 6.763, 19.786], [6.327, 6.277, 16.953], [7.89, 10.072, 21.925], [4.052, 1.317, 22.422], [6.584, 9.39, 16.398], [1.387, 6.566, 23.517], [7.934, 1.319, 23.882], [10.419, 6.568, 22.123], [10.418, 3.068, 22.125], [7.885, 6.356, 19.908], [2.682, 4.817, 23.893], [1.387, 3.066, 23.517], [1.37, 8.454, 19.738], [7.014, 1.679, 15.582], [9.153, 1.016, 20.187], [7.934, 4.818, 23.88], [6.642, 3.065, 23.511], [3.797, 8.36, 20.348], [9.304, 4.817, 22.409], [2.4, 2.929, 19.866], [5.368, 8.297, 17.584], [10.482, 1.239, 18.713], [0.241, 1.316, 23.937], [0.761, 3.152, 18.747], [6.681, 8.296, 19.191], [5.495, 1.316, 23.943], [4.148, 1.364, 16.365], [4.238, 8.172, 15.832], [1.388, 10.065, 23.517], [0.24, 4.818, 23.939], [2.641, 6.57, 21.936], [3.483, 3.193, 18.113], [10.478, 8.004, 18.348], [1.105, 6.217, 18.543], [4.911, 4.857, 18.394], [10.417, 10.066, 22.126], [9.232, 9.811, 18.168], [3.974, 1.4, 20.03], [5.165, 10.066, 22.13], [6.641, 6.565, 23.51], [2.682, 1.32, 23.894], [5.494, 8.315, 23.942], [5.026, 1.392, 18.216], [9.304, 1.317, 22.41], [1.438, 1.2, 20.252], [2.639, 3.071, 21.934], [7.892, 6.57, 21.924], [7.903, 9.856, 19.815], [4.005, 6.686, 18.238], [2.682, 8.319, 23.891], [4.054, 8.316, 22.42], [9.112, 8.216, 20.247], [8.091, 0.272, 16.671], [5.494, 4.816, 23.942], [7.934, 8.318, 23.879], [6.056, 3.158, 17.864], [2.662, 10.048, 19.778], [6.658, 3.559, 15.904], [0.24, 8.315, 23.939], [5.165, 3.066, 22.13], [9.172, 5.026, 20.322], [6.641, 10.065, 23.512], [9.305, 8.316, 22.409], [4.619, 4.196, 15.939], [6.244, 5.29, 19.67], [8.883, 10.178, 14.976], [5.166, 6.565, 22.128], [4.052, 4.816, 22.421], [2.639, 10.072, 21.935], [3.493, 4.814, 20.111], [8.311, 4.927, 13.102], [9.622, 1.706, 16.884], [4.92, 6.277, 14.478], [1.206, 5.669, 14.863], [1.782, 3.751, 12.788], [2.597, 9.821, 16.088], [3.347, 2.945, 16.284], [4.166, 9.886, 18.215], [0.334, 4.577, 16.897], [10.41, 1.534, 14.387], [1.494, 0.008, 18.074], [4.058, 5.003, 12.926], [8.518, 7.067, 15.503], [1.686, 2.916, 15.797], [8.834, 6.684, 18.024], [6.297, 10.197, 13.972], [1.076, 10.204, 14.46], [6.821, 0.567, 18.515], [8.309, 4.596, 16.617], [10.185, 8.158, 14.4]]}, "structure_after_r2SCAN": {"cell_angstrom": [10.5, 10.5, 29.0], "elements": "O O O O O O Si O Si Si Si O O O O O Si Si Si O O O O O O Si Si Si O O O Si O O O O Si O O O O Si O O O O Si Si O O Si Si O O Si O O O O O Si Si Si Si O O O Si O O O Si O O Hf O O Hf O Hf O O O Hf O Hf O O O O Hf O Hf Hf Hf Hf O O O O O O Hf O O O Hf O Hf O O O O Hf O O Hf Hf O O O Hf O O Hf O Hf O O O Hf Hf O O O Hf Hf O O O O Hf O O Al O La O O La Al O La La O O O O O La O O O La", "tags": "10111001101101000101001001100010000101111001000010001111001111100101010121112212222122111221211121121122211112112222121221122112211122122111222111111111111111111111", "positions_angstrom": [[7.983, 2.712, 9.563], [5.072, 6.774, 6.355], [5.319, 6.29, 9.979], [7.215, 4.65, 14.125], [1.221, 8.562, 11.814], [7.881, 7.636, 6.018], [1.552, 8.604, 6.36], [7.561, 7.443, 10.56], [3.858, 5.707, 9.726], [4.148, 9.952, 6.193], [8.449, 0.14, 11.586], [3.027, 6.906, 10.506], [2.979, 3.093, 6.262], [4.04, 2.37, 12.099], [3.766, 5.393, 8.085], [9.77, 1.144, 8.45], [4.413, 2.364, 6.494], [7.763, 7.635, 12.131], [8.202, 1.289, 8.853], [3.408, 4.333, 10.464], [1.189, 4.68, 7.844], [5.832, 3.13, 6.186], [2.052, 0.656, 11.862], [2.469, 7.542, 7.225], [9.342, 5.638, 5.297], [1.541, 7.096, 11.09], [3.704, 0.82, 11.759], [9.357, 4.074, 5.743], [6.7, 7.83, 8.209], [0.802, 9.751, 7.224], [0.684, 6.806, 9.78], [0.252, 5.694, 8.705], [4.373, 0.968, 5.645], [9.897, 6.681, 7.705], [2.63, 5.498, 5.762], [7.431, 5.32, 8.984], [3.447, 0.871, 8.647], [7.565, 1.029, 12.534], [0.771, 9.853, 9.773], [7.943, 4.442, 11.41], [8.876, 6.637, 12.719], [7.42, 2.819, 6.466], [1.883, 1.278, 8.464], [10.034, 4.148, 13.421], [0.444, 3.66, 5.656], [4.423, 2.023, 8.082], [1.805, 4.212, 6.387], [0.62, 0.262, 8.463], [8.402, 9.134, 12.241], [3.784, 10.035, 7.785], [9.432, 7.019, 6.164], [6.34, 7.835, 6.632], [4.451, 10.391, 12.813], [9.865, 4.642, 9.567], [6.751, 6.711, 9.397], [1.142, 6.148, 12.331], [8.34, 2.939, 5.057], [7.462, 1.465, 7.399], [6.44, 7.733, 13.044], [3.911, 0.544, 10.165], [3.432, 3.863, 12.043], [8.408, 6.138, 16.498], [0.999, 4.874, 13.358], [3.541, 6.37, 6.81], [8.438, 3.956, 7.142], [7.99, 0.145, 10.0], [2.795, 9.296, 5.488], [8.312, 4.269, 9.877], [5.598, 9.187, 6.068], [10.088, 0.392, 11.83], [0.24, 7.899, 5.621], [0.946, 10.117, 11.336], [8.479, 2.943, 21.725], [1.173, 8.16, 16.367], [3.17, 6.649, 19.59], [6.786, 6.194, 16.821], [8.478, 9.944, 21.725], [4.64, 1.189, 22.222], [7.067, 9.378, 16.29], [1.975, 6.438, 23.317], [8.523, 1.191, 23.682], [11.007, 6.44, 21.923], [11.006, 2.94, 21.925], [8.44, 6.232, 19.711], [3.27, 4.689, 23.693], [1.975, 2.938, 23.318], [1.929, 8.352, 19.508], [7.492, 1.601, 15.433], [9.722, 0.892, 20.019], [8.522, 4.69, 23.68], [7.23, 2.938, 23.312], [4.356, 8.23, 20.144], [9.892, 4.689, 22.21], [2.965, 2.781, 19.698], [5.894, 8.207, 17.432], [11.035, 1.119, 18.547], [0.829, 1.189, 23.738], [1.308, 3.024, 18.632], [7.24, 8.196, 18.994], [6.083, 1.188, 23.743], [4.702, 1.257, 16.128], [4.779, 8.16, 15.64], [1.976, 9.938, 23.318], [0.828, 4.69, 23.739], [3.229, 6.442, 21.736], [4.014, 3.006, 17.943], [11.002, 7.879, 18.165], [1.606, 6.104, 18.37], [5.418, 4.753, 18.228], [11.005, 9.938, 21.926], [9.777, 9.73, 17.973], [4.549, 1.269, 19.857], [5.753, 9.938, 21.93], [7.229, 6.437, 23.311], [3.27, 1.192, 23.694], [6.082, 8.187, 23.743], [5.567, 1.27, 18.022], [9.893, 1.189, 22.21], [1.995, 1.06, 20.091], [3.228, 2.943, 21.734], [8.48, 6.442, 21.725], [8.46, 9.752, 19.617], [4.492, 6.579, 18.031], [3.27, 8.191, 23.692], [4.642, 8.188, 22.22], [9.679, 8.09, 20.035], [8.617, 0.237, 16.49], [6.082, 4.688, 23.743], [8.522, 8.19, 23.679], [6.577, 3.069, 17.699], [3.223, 9.932, 19.584], [7.088, 3.459, 15.749], [0.828, 8.187, 23.74], [5.753, 2.938, 21.93], [9.729, 4.9, 20.105], [7.23, 9.937, 23.312], [9.893, 8.188, 22.209], [5.054, 4.11, 15.839], [6.777, 5.207, 19.475], [9.377, 10.167, 14.807], [5.754, 6.438, 21.928], [4.64, 4.688, 22.221], [3.228, 9.945, 21.736], [4.041, 4.694, 19.913], [8.503, 4.91, 12.947], [10.118, 1.701, 16.765], [5.284, 6.168, 14.38], [1.295, 5.497, 14.807], [1.918, 3.684, 12.703], [3.073, 9.741, 15.887], [3.831, 2.808, 16.127], [4.699, 9.796, 18.03], [0.693, 4.407, 16.881], [10.983, 1.53, 14.24], [2.061, -0.062, 17.889], [4.171, 4.971, 12.897], [8.831, 7.095, 15.335], [2.17, 2.751, 15.647], [9.362, 6.538, 17.799], [6.438, 10.099, 13.974], [1.519, 10.136, 14.314], [7.362, 0.502, 18.396], [8.748, 4.525, 16.365], [10.555, 8.131, 14.281]]}, "run_times": ["melt and quench of 2 cells with the learned potential PET-MAD, 64 runs (164 atoms): 2,437 to 4,564 s each on 4 vCPUs (AMD EPYC, Intel Xeon).", "r²SCAN relaxation, 128 runs (164 atoms): 139 to 1,220 s each on 16 vCPUs (AMD EPYC, Intel Xeon).", "HSE06 single point, 4 runs (164 atoms): 522 to 1,167 s each on 16 vCPUs (AMD EPYC, Intel Xeon)."]}